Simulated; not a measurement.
{"formula": "Cu2CoSnS4", "space_group": "I-42m", "property": "refractive index and optical absorption", "method": {"name": "r²SCAN by independent particles, moved to HSE06's gap, without excitons, local fields, phonons or spin–orbit coupling", "program": "dft", "known_error": "We have no test on magnets, and in our tests on 54 other crystals with direct gaps over 1.2 eV, it missed the refractive index measured below the gap by 3% on average."}, "notes": ["HSE06 can open a false gap in a magnetic chalcogenide, pnictide or intermetallic compound of V, Cr, Fe, Co or Ni that is really a metal, or make a real gap far too wide: in one of our tests three times the measured one.", "The onsets share the error of HSE06's gap. In our tests on 44 magnetic insulators of 3d metals, HSE06 missed the measured gap, mostly an edge of absorption, by 0.7 eV on average, and was usually too wide.", "The remaining notes are on the crystal's structure and ground state.", "r²SCAN can choose the wrong magnetic order, or give one to a crystal that really has none."], "caution": "Some of these results are doubtful; see the notes after them.", "values": {"refractive_index_at_long_wavelengths": 3.01, "electronic_permittivity": 9.05, "refractive_index_at_589_nm": 3.94, "refractive_index_at_589_nm_by_polarisation": {"across c": 3.71, "along c": 4.39}, "birefringence_at_long_wavelengths": 0.11, "birefringence_at_589_nm": 0.906, "abbe_number": null, "onset_of_direct_absorption_at_1_per_μm_eV": 1.59, "onset_above_band_gap_eV": 0.05, "onset_of_direct_absorption_at_10_per_μm_eV": 1.85, "direct_absorption_at_589_nm_per_μm": 23, "efficiency_of_an_ideal_solar_cell_0.5_μm_thick_by_direct_absorption_percent": 29.4}, "structure": {"cell": {"a": 5.381, "c": 10.713}, "sites": [["Cu", "4d", 0, 0.5, 0.25], ["Co", "2a", 0, 0, 0], ["Sn", "2b", 0, 0, 0.5], ["S", "8i", 0.237, 0.237, 0.1315]], "relaxed_in": "r²SCAN", "starting_structure": "a measured one from the Crystallography Open Database"}, "ground_state": {"method": "r²SCAN", "program": "dft", "energy_above_hull_meV_per_atom": 0, "magnetic_order": "antiferromagnetic"}, "notes_on_the_results": {"notes": ["Every transition is moved up by 0.80 eV, which makes the least direct gap 1.57 eV, as in HSE06. The band gap in HSE06 is 1.53 eV, and without phonons nothing is absorbed between the two.", "The transition across r²SCAN's least direct gap is weak: its Kane energy 2|p|²/m is 0.38 eV, as a mean over polarisations (0.19 across c and 0.77 along c). No transition at that point up to 3.0 eV higher has a mean Kane energy of 1 eV.", "Some polarisation reaches 1 per μm at 1.57 eV, and at 1.77 eV all of them do, a spread of 0.20 eV. By axis, it is first reached at 1.60 eV across c and 1.57 eV along c.", "Up to 9 eV, the mean ε₂, smoothed, has peaks of 10 at 2.2 eV, 8.3 at 5.7 eV and 8.0 at 8.5 eV.", "Light of 589 nm lies above the direct gap, so the index there is the real part of a complex one, which we haven't tested and which can change fast with the wavelength. The mean index doesn't rise from 656 nm to 486, where it is 3.90 and 3.04, so it has no Abbe number.", "Sunlight (AM1.5G) offers 27.9 mA/cm² above the band gap of 1.53 eV, of which a film 500 nm thick on a mirror, with no reflection at its front, absorbs 25.9. With only the radiative loss of a perfect absorber with that gap, a film's efficiency would be 29.4%. That is as uncertain as the absorption near the edge.", "The shift exceeds the gap that it corrects, so the strength of the absorption near the edge is uncertain. Where that absorption is strong, the index is uncertain too, even at long wavelengths. In a magnet one shift for all transitions is crude, and those within an ion's own shell, which colour many such crystals, are missing.", "The order of its spins splits polarisations that the given structure makes alike, so the spread of the onsets is unsure, and the birefringence may owe something to that order.", "The remaining notes are on the crystal's structure and ground state.", "Without a U, the gap in r²SCAN of a compound with moments on an open d shell can be several times too narrow."]}, "run_times": {"this_property": ["HSE06 single point with band energies (16 atoms, 24 k-points, bands at 7 k-points, spin-polarised): 5.0 min on 16 vCPUs (AMD EPYC).", "r²SCAN single point with independent-particle optics, 2 runs (16 atoms, 128 k-points, spin-polarised): 70 s (1 k-point for the optics, 33 empty bands) and 12 min (71 empty bands) on 16 vCPUs (AMD EPYC).", "Together these used 4.7 vCPU-hours."]}}